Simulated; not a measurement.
{"material": "amorphous Ge₄₆S₃₅Se₁₉", "family": "infrared chalcogenide glasses", "design": {"base": "Ge", "second": "Se", "second_percent": 19, "third": "S", "third_percent": 35, "fourth": null, "fourth_percent": 0}, "nominal_atomic_percent": {"Ge": 46.0, "S": 35.0, "Se": 19.0}, "method": "One cell of this glass, which learned potentials quenched from the melt and DFT then relaxed. One cell's values scatter about the glass's. The melts were cooled under a load, which was chosen to bring six trial glasses near their measured densities. So fast a quench leaves more disorder than a real glass has, and the composition may really crystallise or unmix. VASP then calculated the cells in r²SCAN+rVV10 at one k-point, without spin. A cell counts as relaxed if no force is over 0.15 eV/Å. A learned potential proposes how the ions follow a strain or a field, and directions in which it slides are pinned. That can leave one cell's modulus a fifth too high. The moduli are Voigt's averages, an upper bound. Neighbours are counted within 0.4 Å of the sum of their covalent radii but not across four-membered rings, and their means are over the atoms. The mean bond length averages each kind of bond's median. The formation energy is from the elements' crystals and molecules, whose runs had their own cutoff and k-meshes, with no correction. The electrons' responses are plain r²SCAN's. The spectrum is of independent electrons on a finer mesh, with the empty bands raised by HSE06's shift. Tauc's line is fitted where α is 100,000 to 400,000 per cm. The index is at 1550 nm, from that spectrum alone. The index leaves out the defects' absorption, below the Tauc gap or under 0.25 eV in r²SCAN. A nearly gapless cell's index can be a fifth from the others'.", "check_against_measurements": {"summary": "Against measurements on chalcogenide films and glasses, this method's mean error, and its root-mean-square error in a change, were: density 3% low and 4% (32 cases, and 1 with no value); Young's modulus 14% low and 20% (32 cases); index 7% high and 11% (18 cases); dielectric constant κ 4% high and 24% (8 cases, and 2 with no value); Tauc gap 22% low and 29% (27 cases). Over amorphous materials of all sorts, they were 1% high and 2% for 50 bond lengths, and 1% high and 13% for 53 coordination numbers. Between like materials the Tauc gap did no better than predicting no change. There were too few cases to judge dielectric constant κ. No formation energy or thermal conductivity was compared.", "properties": {"density": {"bar": "met", "least_change_taken_as_resolved": "10%"}, "Young's modulus": {"bar": "missed, with an error in a change of 20%, against a bar of 13% and 44% for predicting no change", "least_change_taken_as_resolved": "22%"}, "refractive index": {"bar": "missed, with an error in a change of 11%, against a bar of 3.5% and 22% for predicting no change", "least_change_taken_as_resolved": "13%"}, "mean bond length": {"bar": "missed, with an error in a change of 2.7% among films, against a bar of 2% and 22% for predicting no change", "least_change_taken_as_resolved": "4%"}, "mean coordination number": {"bar": "missed, with an error in a change of 13% (15% among films), against a bar of 10% and 69% for predicting no change", "least_change_taken_as_resolved": "17%"}}, "failed": {"Tauc gap, between like materials": "an error in a change of 29%, against a bar of 9% and 24% for predicting no change"}}, "atoms_in_the_cell": {"Ge": 46, "S": 35, "Se": 19}, "density_g_per_cm3": 3.893, "youngs_modulus_gpa": 30.113, "mean_coordination": 2.86, "mean_bond_length_angstrom": 2.358, "formation_energy_ev_per_atom": -0.165, "static_dielectric_constant": 14.835, "refractive_index": 2.954, "tauc_gap_ev": 1.223, "bulk_modulus_gpa": 23.169, "shear_modulus_gpa": 11.732, "electronic_dielectric_constant": 8.238, "hse06_gap_between_levels_at_gamma_ev": 0.955, "failures": [], "structure_from_the_learned_potential": {"cubic_cell_side_angstrom": 13.595, "positions_angstrom": {"Ge": [[7.097, 0.45, 0.519], [9.254, 8.877, 10.385], [6.81, 10.968, 1.474], [8.389, 4.64, 10.912], [13.495, 7.225, 3.756], [1.405, 4.304, 1.556], [1.585, 4.529, 10.081], [11.922, 5.321, 5.694], [0.315, 5.585, 12.086], [9.582, 6.655, 3.317], [1.648, 7.203, 13.425], [9.262, 13.358, 10.432], [7.212, 11.088, 12.638], [10.124, 6.447, 13.216], [0.926, 9.407, 0.695], [13.487, 9.64, 11.513], [12.744, 2.997, 8.109], [12.211, 10.441, 3.48], [7.405, 5.489, 3.001], [5.268, 3.812, 5.408], [11.932, 0.244, 5.304], [2.535, 1.979, 3.842], [1.989, 1.09, 0.178], [3.532, 1.246, 10.579], [13.157, 13.098, 1.677], [9.877, 13.304, 7.262], [9.607, 8.291, 5.228], [12.539, 13.436, 9.772], [13.065, 7.943, 8.07], [5.31, 9.154, 5.931], [5.027, 6.877, 3.649], [0.195, 1.411, 6.49], [5.237, 4.098, 9.069], [6.542, 11.175, 8.681], [8.688, 4.322, 7.208], [13.56, 11.058, 7.128], [4.294, 9.314, 13.274], [8.121, 11.933, 4.68], [2.547, 8.578, 7.586], [11.708, 8.617, 10.095], [2.857, 11.288, 9.721], [8.495, 3.608, 1.777], [9.446, 1.349, 2.662], [11.665, 2.452, 10.431], [2.101, 7.324, 5.473], [11.742, 6.49, 11.313]], "S": [[5.758, 12.87, 1.923], [0.275, 4.987, 8.267], [7.468, 4.236, 4.99], [8.494, 10.649, 2.892], [10.631, 4.951, 10.075], [6.78, 7.896, 4.915], [3.567, 7.457, 12.339], [2.267, 6.321, 1.843], [0.389, 13.267, 7.965], [0.774, 9.44, 2.954], [1.547, 2.279, 10.264], [3.837, 13.342, 9.006], [13.432, 11.963, 4.91], [10.946, 12.005, 8.961], [4.153, 5.752, 5.672], [13.436, 0.823, 13.384], [9.616, 1.952, 9.551], [1.37, 8.181, 9.441], [8.181, 0.595, 4.427], [7.777, 13.146, 8.551], [5.646, 9.907, 11.591], [11.181, 3.274, 6.469], [8.091, 9.341, 8.585], [3.542, 8.913, 4.523], [4.771, 8.514, 8.0], [2.656, 10.758, 0.152], [12.087, 8.667, 5.083], [9.775, 4.23, 13.57], [9.758, 11.31, 5.97], [9.26, 0.006, 0.867], [0.986, 3.564, 3.621], [3.493, 5.478, 9.335], [3.397, 0.015, 12.456], [2.366, 10.846, 7.288], [12.633, 10.294, 0.006]], "Se": [[0.578, 11.872, 10.805], [5.997, 11.495, 5.997], [13.033, 4.313, 0.294], [6.595, 2.703, 0.581], [3.027, 3.2, 0.266], [6.999, 5.658, 8.834], [6.693, 13.285, 11.916], [10.162, 7.968, 1.401], [2.527, 1.156, 5.995], [9.411, 10.52, 12.119], [8.174, 7.048, 11.851], [4.747, 2.678, 3.397], [2.138, 0.065, 2.376], [5.361, 2.481, 7.338], [5.4, 2.685, 10.955], [11.859, 1.341, 3.036], [11.11, 4.857, 3.402], [5.631, 8.929, 1.602], [10.019, 6.487, 6.916]]}}, "structure_relaxed_by_dft": {"cubic_cell_side_angstrom": 13.651, "positions_angstrom": {"Ge": [[7.141, 0.409, 0.476], [9.373, 8.873, 10.37], [6.874, 10.959, 1.438], [8.381, 4.65, 11.021], [13.4, 7.261, 3.775], [1.389, 4.374, 1.574], [1.622, 4.517, 10.126], [11.909, 5.428, 5.796], [0.333, 5.604, 12.106], [9.536, 6.75, 3.398], [1.631, 7.274, 13.42], [9.334, 13.474, 10.503], [7.311, 11.078, 12.653], [10.129, 6.495, 13.326], [0.908, 9.46, 0.654], [13.634, 9.645, 11.501], [12.7, 2.997, 8.212], [12.186, 10.555, 3.548], [7.485, 5.38, 3.158], [5.397, 3.691, 5.481], [11.948, 0.201, 5.315], [2.539, 2.058, 3.924], [1.996, 1.121, 0.249], [3.513, 1.228, 10.692], [13.208, 13.193, 1.742], [9.823, 13.493, 7.321], [9.467, 8.369, 5.35], [12.604, 13.556, 9.823], [13.196, 7.595, 8.1], [5.308, 9.268, 5.769], [5.17, 6.578, 3.518], [0.112, 1.449, 6.535], [5.277, 4.034, 9.122], [6.594, 11.15, 8.688], [8.777, 4.241, 7.35], [13.571, 11.161, 7.171], [4.336, 9.341, 13.301], [8.215, 11.988, 4.654], [2.613, 8.635, 7.535], [11.845, 8.535, 10.109], [2.849, 11.297, 9.788], [8.495, 3.564, 1.78], [9.493, 1.335, 2.646], [11.637, 2.577, 10.546], [2.137, 7.675, 5.262], [11.766, 6.505, 11.448]], "S": [[5.817, 12.875, 1.883], [0.284, 4.968, 8.285], [7.608, 4.063, 5.061], [8.585, 10.69, 2.871], [10.646, 4.975, 10.169], [6.762, 7.986, 4.727], [3.592, 7.478, 12.37], [2.213, 6.414, 1.817], [0.404, 13.363, 8.0], [0.641, 9.459, 2.908], [1.514, 2.274, 10.413], [3.828, 13.375, 9.13], [13.529, 12.057, 4.894], [10.992, 12.15, 8.975], [4.289, 5.599, 5.531], [13.511, 0.831, 13.47], [9.613, 2.014, 9.581], [1.491, 8.056, 9.369], [8.211, 0.605, 4.403], [7.781, 13.193, 8.685], [5.712, 9.913, 11.608], [11.183, 3.335, 6.513], [8.231, 9.384, 8.558], [3.483, 9.345, 4.474], [4.852, 8.536, 7.837], [2.686, 10.781, 0.161], [12.065, 8.727, 5.086], [9.812, 4.271, 0.036], [9.83, 11.436, 6.006], [9.318, 0.007, 0.842], [0.989, 3.645, 3.65], [3.52, 5.426, 9.302], [3.451, 0.048, 12.61], [2.348, 10.917, 7.381], [12.663, 10.27, 13.551]], "Se": [[0.606, 11.928, 10.863], [6.113, 11.576, 5.967], [13.094, 4.351, 0.272], [6.635, 2.668, 0.554], [3.024, 3.241, 0.33], [6.991, 5.646, 8.928], [6.736, 13.29, 11.938], [10.143, 8.034, 1.447], [2.478, 1.365, 6.118], [9.527, 10.563, 12.074], [8.221, 7.085, 11.889], [4.805, 2.54, 3.468], [2.087, 0.099, 2.471], [5.495, 2.372, 7.436], [5.373, 2.673, 11.056], [11.886, 1.437, 3.085], [11.135, 5.005, 3.467], [5.614, 8.968, 1.609], [9.944, 6.518, 7.003]]}}, "run_times": ["melt and quench on a learned NEP in LAMMPS, and an anneal on PET-MAD-S 1.6, 6 runs (100 atoms): 1,244 to 1,443 s each on 4 vCPUs (AMD EPYC).", "r²SCAN+rVV10 relaxation in VASP, 6 runs (100 atoms): 300 to 967 s each on 16 vCPUs (AMD EPYC, Intel Xeon).", "r²SCAN response to a field in VASP, with no result: 3,271 s on 16 vCPUs (Intel Xeon).", "r²SCAN+rVV10 elastic constants in VASP, 6 runs (100 atoms): 712 to 1,506 s each on 16 vCPUs (AMD EPYC).", "HSE06 levels in VASP, 4 runs (100 atoms): 129 to 226 s each on 16 vCPUs (AMD EPYC, Intel Xeon).", "r²SCAN optical spectrum in VASP, 4 runs (100 atoms): 447 to 721 s each on 16 vCPUs (AMD EPYC).", "r²SCAN response to a field in VASP, 3 runs (100 atoms): 2,034 to 2,976 s each on 16 vCPUs (AMD EPYC).", "r²SCAN+rVV10 force constants in VASP, 3 runs (100 atoms): 587 to 1,002 s each on 16 vCPUs (AMD EPYC)."]}